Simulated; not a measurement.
{"formula": "Ti2FePtSb2", "space_group": "I-42d", "property": "point defect", "of": {"defect": "C on Sb's site"}, "method": {"name": "r²SCAN supercell at one k-point, searched from several starting structures in PBEsol, corrected for its size, and set against HSE06's band edges", "program": "VASP 6.6.1, with our DFT code for the band edges and the permittivity, and pydefect 0.10.1 for the correction", "known_error": "Twenty-four acceptors' levels were 0.26 eV from measured ones on average, and mostly too deep; formation energies were 0.5 eV off for Schottky and Frenkel pairs, nearly all in halides, and a like calculation of neutral oxygen vacancies was 0.8 eV off."}, "notes": ["Charges from +3 to −1 were calculated, in a supercell of 60 atoms whose images lie 11.3 Å apart. There, at one mean-value k-point, away from Γ, VASP relaxed 14 defect structures with PBEsol, and then, with r²SCAN, the best at each charge that the defect held. A relaxation stops, often at its first step in the second functional, once it is predicted to gain under 4 meV more in the first or 8 meV in the second, and that gain is counted. One that runs out of steps may have up to 50 meV left. The size correction (after Kumagai and Oba) uses a static permittivity of 32 to 34 by axis.", "This method has missed carriers that trap themselves on low-spin Co in its oxides, so it may miss one on Fe and Pt here, and a level near a band edge may in truth be deeper."], "caution": "Some of these results are doubtful; see the notes after them.", "values": {"host_band_gap_eV": 1.59, "stable_charges": [2, 1, -1], "further_charges_may_be_stable": true, "transition_levels": [{"charges": "+2/+1", "above_valence_band_eV": 0.47, "below_conduction_band_eV": 1.13}, {"charges": "+1/-1", "above_valence_band_eV": 0.7, "below_conduction_band_eV": 0.9}], "formation_energy_with_fermi_level_at_valence_band_top_eV": {"+2": 3.92, "+1": 4.39, "-1": 5.78}, "formation_energy_with_fermi_level_in_mid_gap_eV": 4.99, "growth_for_these_energies": {"favours_the_defect": "most", "chemical_potentials_from_elements_at_0_K_eV": {"C": -1.09, "Sb": -0.63}, "in_equilibrium_with": ["elemental Fe", "solid Ti₃Pt₄Sb₄ from OQMD", "solid Ti₆C₅ from Alexandria", "solid TiPt from the Materials Project"]}, "unpaired_electrons": {"+2": 1, "+1": 2, "-1": 0}}, "structure": {"cell": {"a": 6.056, "c": 11.966}, "sites": [["Ti", "8d", 0.2374, 0.25, 0.125], ["Fe", "4a", 0, 0, 0], ["Pt", "4b", 0, 0, 0.5], ["Sb", "8d", 0.769, 0.25, 0.125]], "relaxed_in": "r²SCAN", "starting_structure": "a calculated one from the Open Quantum Materials Database"}, "ground_state": {"method": "r²SCAN", "program": "our DFT code", "energy_above_hull_meV_per_atom": 0, "magnetic_order": "none"}, "notes_on_the_results": {"notes": ["Aligned by the mean electrostatic potential, HSE06's valence-band top lies 0.26 eV below r²SCAN's, and its conduction-band bottom 0.29 eV above r²SCAN's, whose gap is 1.05 eV with the supercell's settings. These values leave out spin–orbit coupling, which narrows the ground state's gap by 0.05 eV. Unless it is said below, a deep level stays put while those edges move, so its depth changes by that edge's shift.", "The level (+1/−1) is where those two charges cross, but the charge 0 may be stable between them, since the search for a trapped hole found only one that is spread over many atoms, whose depth this method can't give. The charge of +1 may not be stable at all, since the state at a charge of 0 may lie lower.", "At a charge of −1, it has 2 Fe at 1.91 Å and 5 Ti at 2.19 to 2.95 Å, where Sb had 2 Fe at 2.55 Å, 2 Pt at 2.68 Å and 5 Ti at 2.84 to 3.03 Å (of which 2 Pt are now 3.16 Å away), and lies 0.7 Å off the site. At a charge of +1, with two unpaired electrons and 50% of the atoms' spin on six Fe, it has 2 Fe at 1.86 Å and 5 Ti at 2.18 to 3.15 Å, where Sb had 2 Fe at 2.55 Å, 2 Pt at 2.68 Å and 5 Ti at 2.84 to 3.03 Å (of which 2 Pt are now 3.22 Å away), and lies 0.7 Å off the site. At a charge of +2, with one unpaired electron and 53% of the atoms' spin on six Fe, it has 2 Fe at 1.84 Å and 5 Ti at 2.17 to 3.17 Å, where Sb had 2 Fe at 2.55 Å, 2 Pt at 2.68 Å and 5 Ti at 2.84 to 3.03 Å (of which 2 Pt are now 3.21 Å away), and lies 0.7 Å off the site.", "These further numbers aren't settled. A state at a charge of 0 isn't counted, since a carrier might trap itself more deeply. If it is counted, then by r²SCAN's own states, at +3, +2, +1, 0 and −1, the metastable (0/−1) lies 0.69 eV above the valence-band top.", "These numbers aren't settled, and are only for information. With the Fermi level at the valence-band top, the formation energy came out at 4.34 eV at a charge of +3.", "Each charge's spin was chosen at a k-point that splits degenerate levels, and in PBEsol unless another came close there, so a higher one may be the true one. Only the nearest neighbours are listed, so longer bonds may be left out. HSE06 may make the gap of a non-magnetic compound of Fe far too wide, as it does pyrite's by over 1 eV, so levels may lie nearer one edge or both than is given. The edges' error also passes into the formation energies of charged states, and of those with a shallow or localised carrier.", "The remaining notes are on the crystal's structure and ground state.", "Without spin–orbit coupling, a narrow gap in r²SCAN of a compound of Sb, Te, Hg or Tl can be too wide as well as too narrow."]}, "run_times": {"this_property": ["Our DFT code, r²SCAN single point (12 atoms, 75 k-points): 9 s on 4 vCPUs (AMD EPYC).", "Our DFT code, HSE06 single point with band energies (12 atoms, 75 k-points, bands at 4 k-points): 1.8 min on 16 vCPUs (AMD EPYC).", "Our DFT code, r²SCAN single point with band energies (12 atoms, 5×5×5 k-mesh, bands at 4 k-points): 9 s on 4 vCPUs (AMD EPYC).", "Our DFT code, r²SCAN DFPT Γ-point phonons, permittivity and Born charges with their ground state (12 atoms, 5×5×5 k-mesh, further k-points of its own for the field's response): 55 s on 16 vCPUs (AMD EPYC).", "pydefect, finite-size charge corrections, 16 runs: 2 s each on 4 vCPUs (AMD EPYC), summing to 32 s.", "Its runs, timed or not, include those on the perfect crystal, and any on an element, but not those behind its hull of competing phases."]}}